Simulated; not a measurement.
{"material": "amorphous TiO₂", "defect": "S in place of Ti", "method": "These results are calculated by density functional theory, in the hybrid HSE06 unless a key names another functional. The film is modelled by 6 periodic cells, with no surface, which were chosen from 8 for a low energy and a wide gap. First the learned potential PET-MAD-S 1.6 quenched them from the melt at about 50 K/ps, with springs to keep hot anions from pairing. r²SCAN then aged each by keeping whichever of over 100 local disturbances lowered it, and r²SCAN+rVV10 relaxed it to zero stress. Plain r²SCAN then relaxed its atoms once more. Each site is a random Ti atom of a cell. The film only relaxes about the defect, and isn't melted or annealed with it, so an impurity that was there during growth may be bonded otherwise. Our plane-wave PAW DFT code relaxed each charge at fixed volume and spin, first in r²SCAN (500 eV) from distorted starts and from the neighbouring charges' structures, and then in HSE06 (450 eV) from the best of those, at Γ. Spin–orbit coupling and zero-point motion are left out. Charged cells have Kumagai and Oba's correction, and vertical levels that of Gake et al., both in our own code, with the film's dielectric constants from perturbation theory in r²SCAN, at Γ in one to three of its cells.", "known_error": "In our tests, mostly on vacancies, H and main-group guests in oxides and nitrides, a site's thermodynamic level in HSE06 moved by 0.05 eV in VASP at the same structures (root mean square), by 0.2 in a cell four times as large, and by 0.2 with 60% more starts, which moved a mean of six sites by 0.1. Most hardly moved, and a few by 1 eV or more. Those starts moved HSE06's vertical levels by 0.4 eV, and formation energies in both HSE06 and r²SCAN by 0.2, apart from two sites in Si₃N₄. Where we compared them, HSE06's gaps of such cells lay from about 1.5 eV under measured ones (SiO₂ and AlN) to about 1 over (Nb₂O₅), so whether a level near an edge is in a real film's gap isn't settled.", "check_against_measurements": "In HSE06, eleven vertical levels in amorphous oxides were 0.9 eV from measured absorption, photoemission and detrapping energies (root mean square), which misses our bar of 0.6, though an absorption also has the attraction that these leave out. The error in a change was 1.2 eV, against 2.1 for predicting none. HSE06's thermodynamic levels in two silicate glasses failed against redox potentials in melts: under 80% of pairs were in order, and changes were worse than predicting none. A melt compensates each charge and these cells don't, and the errors follow the defect's charge, by about 1 eV for each unit.", "definitions": "A level is the Fermi level at which two relaxed charges are equal in energy, whatever barrier lies between them. A vertical level keeps the atoms of its first charge, and has no attraction between electron and hole. Each method's edges are its own highest filled and lowest empty levels of the same cell with nothing added. They can be tail states, and they and the film's own traps can lie on the miscoordinated atoms that a fast quench leaves. U is the level at which a charge gains an electron less that at which it loses one. It is given only at sites where every carrier is on or beside the defect, and the spin on the S changes in both steps with no bond between anions made or broken, so its mean needn't be the difference of the mean levels. A carrier counts as spread if under about half of it lies in a sphere of 15 atoms' volume. So small a cell can't hold a shallow, hydrogen-like state. A state with no unpaired electron is spin-restricted. Each method has its own state of each charge, which is the lowest that it found, except that one with a spread carrier has to be 0.7 eV lower to count, and one with a carrier trapped elsewhere 0.5 eV. Charges that weren't tried can be lower, as the film itself can trap further carriers. A bond is any contact within 0.45 Å of the covalent radii's sum that no third atom bridges at over 80°. Formation energies have the Fermi level at the method's own valence edge, and exchange atoms with orthorhombic S₈ and ω-Ti. They leave out what the glass itself gained, where undoing the defect shows a gain. If the S held all the change, its formal valence would be the charge plus 4. An atom's spin or share is that in its Voronoi cell.", "charges_tried": ["+2", "+1", "0", "−1"], "site": "3 of 6", "place_angstrom": [8.69, 4.97, 8.52], "bonds_of_the_Ti_that_was_there_in_r2scan": "O at 1.75, O at 1.86, O at 1.89, O at 1.97, O at 2.05 Å", "the_host_cells_atoms_by_number_of_bonds_in_r2scan": {"O": {"2": 15, "3": 51, "4": 6}, "Ti": {"5": 11, "6": 23, "7": 2}}, "structure_before_relaxing_made_from_the_r2scan_host": {"lattice_angstrom": [[10.487, 0.106, 0.014], [0.114, 10.981, 0.241], [0.017, 0.239, 10.713]], "positions_angstrom": {"O1": [6.76, 10.45, 10.22], "O2": [5.53, 4.83, 2.28], "O3": [4.77, 5.55, 10.15], "O4": [4.25, 8.07, 8.54], "O5": [6.57, 1.28, 1.33], "O6": [2.35, 3.66, 6.35], "O7": [2.44, 10.53, 4.53], "O8": [7.01, 5.62, 9.1], "O9": [0.89, 9.74, 0.11], "O10": [2.96, 9.18, 2.09], "O11": [5.14, 6.14, 7.32], "O12": [2.54, 11.28, 7.85], "O13": [1.26, 11.02, 2.43], "O14": [10.51, 5.24, 1.99], "O15": [5.25, 8.4, 5.93], "O16": [8.03, 5.24, 6.68], "O17": [10.33, 3.77, 10.89], "O18": [1.51, 1.32, -0.18], "O19": [10.34, 4.93, 7.31], "O20": [3.52, 6.74, 1.22], "O21": [10.3, 7.32, 6.8], "O22": [0.78, 2.41, 7.95], "O23": [7.03, 9.34, 4.1], "O24": [3.74, 6.77, 4.85], "O25": [6.07, 3.58, 7.82], "O26": [4.7, 3.18, 0.64], "O27": [0.74, 2.7, 3.22], "O28": [9.84, 6.08, 9.46], "O29": [2.83, 9.12, 6.83], "O30": [0.33, 7.08, 0.6], "O31": [8.21, 10.33, 1.95], "O32": [8.21, 3.77, 2.57], "O33": [4.35, 1.87, 6.59], "O34": [9.52, 1.55, 1.7], "O35": [2.28, 6.34, 6.64], "O36": [9.49, 0.78, 10.05], "O37": [1.32, 7.17, 3.48], "O38": [3.7, 0.89, 0.93], "O39": [1.83, 5.41, 9.43], "O40": [3.73, 10.24, 10.18], "O41": [3.15, 4.97, 3.31], "O42": [10.23, 10.97, 6.58], "O43": [1.46, 1.49, 5.5], "O44": [0.58, 9.13, 5.17], "O45": [6.75, 1.93, 5.93], "O46": [3.51, 2.12, 3.72], "O47": [2.32, 4.02, 0.86], "O48": [6.95, 8.31, 8.52], "O49": [8.75, 9.08, 10.48], "O50": [0.47, 4.95, 4.96], "O51": [6.54, 6.06, 4.81], "O52": [5.69, 9.83, 1.75], "O53": [7.14, 3.56, 0.11], "O54": [5.52, 7.39, 3.0], "O55": [8.14, 7.61, 2.1], "O56": [1.34, 7.93, 8.83], "O57": [5.59, 1.83, 9.49], "O58": [9.43, 2.62, 5.8], "O59": [5.1, 4.12, 5.14], "O60": [5.49, 11.17, 4.68], "O61": [5.88, 7.73, 0.26], "O62": [5.42, 10.62, 7.65], "O63": [3.34, 3.02, 9.01], "O64": [6.24, 2.22, 3.41], "O65": [7.73, 0.83, 7.91], "O66": [9.6, 9.26, 8.29], "O67": [8.37, 7.79, 5.57], "O68": [8.86, 3.25, 8.81], "O69": [8.22, 0.63, 4.18], "O70": [10.38, 9.05, 2.5], "O71": [9.11, 6.4, 3.88], "O72": [7.87, 10.01, 6.6], "Ti73": [10.1, 7.09, 2.41], "Ti74": [6.88, 0.27, 3.06], "Ti75": [0.61, 5.41, 10.81], "Ti76": [2.98, 2.71, 10.76], "Ti77": [8.49, 1.1, 5.98], "Ti78": [5.48, 0.38, 0.22], "Ti79": [4.95, 5.67, 3.89], "Ti80": [7.42, 7.51, 3.91], "Ti81": [9.43, 6.11, 5.74], "Ti82": [3.8, 7.49, 6.71], "Ti83": [4.58, 8.16, 1.65], "Ti84": [1.9, 1.37, 3.67], "Ti85": [1.07, 6.27, 8.04], "Ti86": [3.83, 9.94, 8.34], "Ti87": [7.85, 9.9, 8.75], "Ti88": [0.51, 3.39, 6.18], "Ti89": [2.47, 10.56, 0.81], "Ti90": [1.44, 9.22, 3.44], "Ti91": [6.04, 1.59, 7.64], "Ti92": [1.59, 10.61, 6.23], "Ti93": [5.01, 2.14, 4.78], "Ti94": [0.11, 8.61, 9.93], "Ti95": [6.15, 4.94, 6.49], "Ti96": [5.8, 7.1, 9.22], "Ti97": [2.7, 2.28, 7.46], "Ti98": [3.92, 4.97, 1.14], "Ti99": [9.79, -0.08, 1.13], "Ti100": [6.17, 9.84, 5.77], "Ti101": [9.58, 9.05, 6.4], "Ti102": [9.91, 3.35, 2.09], "Ti103": [5.78, 3.96, 9.72], "Ti104": [6.61, 3.27, 1.87], "Ti105": [2.11, 5.84, 4.5], "Ti106": [7.34, 8.94, 0.95], "Ti107": [10.29, 2.3, 9.58], "S108": [8.69, 4.97, 8.52]}}, "gap_in_hse06_ev": 4.27, "gap_in_r2scan_ev": 3.01, "levels": [{"charges": "+2/+1", "above_valence_edge_in_hse06_ev": 3.42, "below_conduction_edge_in_hse06_ev": 0.85, "above_valence_edge_in_r2scan_ev": 2.83, "notes_on_hse06": ["Here a carrier lies mainly on the film's atoms beyond the defect's first neighbours at charge +1, in a trap that the film has anyway or that the defect made."]}, {"charges": "+1/0", "above_valence_edge_in_hse06_ev": 2.77, "below_conduction_edge_in_hse06_ev": 1.5, "above_valence_edge_in_r2scan_ev": 1.66, "notes_on_hse06": ["Here a carrier lies mainly on the film's atoms beyond the defect's first neighbours at charge +1, in a trap that the film has anyway or that the defect made."]}, {"charges": "0/−1", "above_valence_edge_in_hse06_ev": 3.63, "below_conduction_edge_in_hse06_ev": 0.64, "above_valence_edge_in_r2scan_ev": 2.94, "notes_on_hse06": ["Here a carrier lies mainly on the film's atoms beyond the defect's first neighbours at charge −1, in a trap that the film has anyway or that the defect made."]}, {"charges": "+2/0", "above_valence_edge_in_hse06_ev": 3.09, "below_conduction_edge_in_hse06_ev": 1.18, "above_valence_edge_in_r2scan_ev": 2.24}], "vertical_levels": [{"from_charge": "0", "to_charge": "+1", "above_valence_edge_in_hse06_ev": 0.44, "below_conduction_edge_in_hse06_ev": 3.83}], "states_in_hse06": [{"charge": "+2", "unpaired_electrons": 0, "lowest_of_the_charges_tried_at_fermi_levels": "below 3.09 eV", "formation_energy_in_r2scan_ev": 2.15, "correction_included_in_hse06_ev": -0.05, "bonds_of_the_added_S": "O at 1.44, O at 1.45, O at 1.48, O at 1.54 Å", "unpaired_electrons_tried_in_either_method": [0], "starts": {"HSE06": 1, "r²SCAN": 10}, "largest_force_ev_per_angstrom": 0.017, "relaxed_positions_of_atoms_that_moved_over_0.15_angstrom": {"O3": [4.99, 5.5, 10.01], "O5": [6.38, 1.31, 1.35], "O6": [2.35, 3.44, 6.31], "O7": [2.48, 10.45, 4.37], "O8": [7.72, 5.65, 9.22], "O9": [0.74, 9.77, 0.11], "O10": [2.77, 9.15, 1.87], "O11": [5.47, 6.2, 7.33], "O12": [2.62, 11.28, 7.59], "O13": [1.19, 11.06, 2.31], "O14": [10.97, 5.41, 2.02], "O16": [8.06, 5.12, 6.2], "O17": [11.07, 3.14, 11.03], "O18": [1.74, 1.09, -0.82], "O19": [10.43, 4.95, 7.15], "O20": [3.14, 6.68, 0.63], "O21": [10.51, 7.35, 6.8], "O24": [3.55, 6.48, 5.05], "O26": [4.5, 3.19, 0.57], "O27": [0.95, 2.82, 2.96], "O28": [9.1, 4.95, 11.08], "O29": [2.73, 8.97, 6.89], "O30": [-0.15, 7.08, 0.53], "O31": [8.05, 10.37, 1.95], "O34": [9.38, 1.58, 1.88], "O35": [2.7, 6.09, 7.46], "O36": [9.5, 0.92, 10.18], "O37": [1.28, 7.3, 3.3], "O38": [3.46, 0.97, 0.91], "O39": [0.93, 5.16, 9.52], "O40": [3.64, 10.17, 10.07], "O41": [3.23, 4.99, 2.94], "O43": [1.29, 1.38, 5.2], "O47": [2.44, 4.33, 0.64], "O49": [8.63, 9.19, 10.48], "O50": [0.5, 4.86, 4.82], "O51": [6.36, 6.33, 4.61], "O52": [5.47, 9.75, 1.62], "O53": [7.02, 3.57, -0.1], "O54": [4.77, 7.16, 2.66], "O55": [8.0, 7.68, 2.13], "O56": [1.28, 7.58, 9.31], "O57": [5.37, 1.74, 9.44], "O63": [3.33, 3.27, 9.05], "O68": [8.92, 3.54, 9.16], "O70": [10.22, 9.14, 2.5], "Ti73": [9.9, 7.29, 2.34], "Ti75": [1.39, 6.17, 10.87], "Ti76": [2.65, 2.78, 10.78], "Ti79": [4.73, 5.67, 3.97], "Ti80": [7.53, 7.54, 4.02], "Ti83": [4.29, 8.12, 1.34], "Ti84": [1.96, 1.34, 3.53], "Ti89": [2.39, 10.56, 0.58], "Ti92": [1.59, 10.57, 6.06], "Ti94": [-0.06, 8.69, 9.94], "Ti95": [6.32, 4.88, 6.45], "Ti98": [4.11, 5.02, 1.1], "Ti99": [9.67, -0.04, 1.22], "Ti102": [10.03, 3.3, 1.9], "Ti103": [5.17, 3.75, 9.52], "Ti104": [6.71, 3.25, 2.01], "Ti105": [1.55, 5.5, 3.48], "Ti106": [7.14, 8.97, 0.93], "Ti107": [10.45, 2.24, 9.55], "S108": [8.23, 4.54, 10.0]}}, {"charge": "+1", "unpaired_electrons": 1, "carriers": "some trapped elsewhere in the film", "formation_energy_in_r2scan_ev": 4.97, "correction_included_in_hse06_ev": 0.02, "bonds_of_the_added_S": "O at 1.44, O at 1.46, O at 1.48, O at 1.53 Å", "atoms_with_most_spin": [{"atom": "Ti76", "spin": 0.83, "from_the_added_atom_angstrom": 5.3, "bonds": "O at 1.91, O at 2.03, O at 2.04, O at 2.06, O at 2.12, O at 2.18 Å"}], "other_minima": [{"uncorrected_energy_over_this_in_hse06_ev": 0.3, "unpaired_electrons": 1}, {"uncorrected_energy_over_this_in_hse06_ev": 0.97, "unpaired_electrons": 1, "carriers": "on or beside the defect"}], "unpaired_electrons_tried_in_either_method": [1], "starts": {"HSE06": 3, "r²SCAN": 20}, "largest_force_ev_per_angstrom": 0.016, "relaxed_positions_of_atoms_that_moved_over_0.15_angstrom": {"O3": [4.97, 5.52, 10.0], "O5": [6.39, 1.3, 1.35], "O6": [2.34, 3.47, 6.28], "O7": [2.49, 10.45, 4.39], "O8": [7.67, 5.64, 9.16], "O9": [0.7, 9.73, 0.17], "O10": [2.77, 9.12, 1.91], "O11": [5.47, 6.2, 7.32], "O12": [2.63, 11.29, 7.61], "O14": [10.93, 5.39, 2.02], "O16": [8.05, 5.13, 6.18], "O17": [10.96, 3.2, 11.01], "O18": [1.64, 1.01, -0.74], "O19": [10.42, 4.96, 7.16], "O20": [3.14, 6.71, 0.59], "O21": [10.5, 7.35, 6.81], "O24": [3.57, 6.51, 5.06], "O27": [0.99, 2.83, 2.93], "O28": [9.06, 5.02, 11.03], "O29": [2.73, 8.98, 6.9], "O30": [-0.13, 7.09, 0.55], "O31": [8.05, 10.36, 1.95], "O34": [9.42, 1.56, 1.94], "O35": [2.7, 6.1, 7.45], "O36": [9.46, 0.92, 10.21], "O37": [1.27, 7.27, 3.31], "O38": [3.53, 0.89, 0.91], "O39": [0.95, 5.17, 9.52], "O40": [3.62, 10.12, 10.07], "O41": [3.22, 4.99, 2.97], "O43": [1.3, 1.38, 5.21], "O47": [2.46, 4.39, 0.67], "O49": [8.61, 9.15, 10.46], "O50": [0.48, 4.84, 4.83], "O51": [6.35, 6.37, 4.58], "O52": [5.47, 9.73, 1.62], "O53": [7.01, 3.58, -0.12], "O54": [4.74, 7.14, 2.62], "O55": [8.0, 7.69, 2.13], "O56": [1.27, 7.59, 9.3], "O57": [5.37, 1.72, 9.45], "O63": [3.34, 3.25, 9.0], "O68": [8.91, 3.55, 9.14], "O70": [10.22, 9.14, 2.55], "Ti73": [9.91, 7.29, 2.36], "Ti75": [1.4, 6.18, 10.87], "Ti76": [2.63, 2.8, 10.86], "Ti78": [5.33, 0.38, 0.27], "Ti79": [4.74, 5.69, 3.98], "Ti80": [7.54, 7.56, 4.02], "Ti83": [4.27, 8.14, 1.32], "Ti89": [2.38, 10.59, 0.58], "Ti92": [1.6, 10.57, 6.07], "Ti94": [-0.07, 8.69, 9.95], "Ti95": [6.31, 4.85, 6.49], "Ti98": [4.12, 5.06, 1.11], "Ti99": [9.67, -0.04, 1.24], "Ti102": [10.02, 3.3, 1.89], "Ti103": [5.09, 3.73, 9.54], "Ti105": [1.53, 5.46, 3.47], "Ti106": [7.13, 8.96, 0.92], "Ti107": [10.45, 2.22, 9.57], "S108": [8.21, 4.55, 9.96]}}, {"charge": "0", "unpaired_electrons": 0, "carriers": "on or beside the defect", "lowest_of_the_charges_tried_at_fermi_levels": "above 3.09 eV and below 3.63 eV", "formation_energy_in_r2scan_ev": 6.64, "bonds_of_the_added_S": "O at 1.51, O at 1.54, O at 1.58 Å", "unpaired_electrons_tried_in_either_method": [0, 2], "starts": {"HSE06": 1, "r²SCAN": 35}, "largest_force_ev_per_angstrom": 0.036, "relaxed_positions_of_atoms_that_moved_over_0.15_angstrom": {"O3": [4.96, 5.52, 10.13], "O5": [6.4, 1.29, 1.49], "O6": [2.37, 3.51, 6.25], "O7": [2.52, 10.46, 4.41], "O8": [7.17, 5.52, 9.07], "O9": [0.63, 9.87, 0.05], "O10": [2.73, 9.2, 1.82], "O11": [5.33, 6.21, 7.28], "O12": [2.61, 11.33, 7.62], "O14": [11.13, 5.53, 2.14], "O15": [5.02, 8.55, 5.91], "O16": [8.05, 5.18, 6.16], "O17": [10.34, 3.61, 11.16], "O18": [1.51, 1.41, -0.37], "O19": [10.48, 4.99, 7.08], "O20": [3.09, 6.63, 0.69], "O21": [10.59, 7.42, 6.68], "O24": [3.41, 6.42, 4.99], "O27": [1.1, 2.77, 3.0], "O28": [9.33, 6.46, 8.82], "O29": [2.65, 9.02, 6.89], "O30": [-0.15, 7.04, 0.57], "O31": [8.06, 10.37, 1.94], "O32": [8.38, 4.03, 2.56], "O34": [9.34, 1.55, 2.13], "O35": [2.54, 6.19, 7.43], "O36": [9.4, 1.21, 10.29], "O37": [1.32, 7.42, 3.38], "O38": [3.6, 0.89, 0.79], "O39": [1.1, 5.11, 9.55], "O40": [3.43, 10.18, 9.99], "O41": [3.28, 4.96, 2.96], "O42": [10.29, 10.93, 6.72], "O43": [1.36, 1.41, 5.26], "O44": [0.47, 9.31, 5.04], "O46": [3.69, 2.09, 3.8], "O47": [2.46, 4.18, 0.7], "O49": [8.59, 9.15, 10.47], "O50": [0.53, 4.88, 4.78], "O51": [6.33, 6.46, 4.56], "O52": [5.46, 9.72, 1.61], "O53": [7.16, 3.43, 0.2], "O54": [4.69, 7.23, 2.69], "O55": [8.02, 7.7, 2.13], "O56": [1.29, 7.6, 9.39], "O59": [5.3, 4.18, 5.17], "O64": [6.52, 2.29, 3.56], "O68": [9.03, 3.99, 8.96], "O69": [8.32, 0.49, 4.34], "O70": [10.25, 9.18, 2.46], "O71": [9.24, 6.52, 3.86], "Ti73": [10.02, 7.31, 2.39], "Ti74": [7.0, 0.32, 3.21], "Ti75": [1.43, 6.12, 10.98], "Ti77": [8.56, 1.06, 6.11], "Ti79": [4.76, 5.69, 3.98], "Ti80": [7.57, 7.59, 4.01], "Ti82": [3.72, 7.32, 6.7], "Ti83": [4.25, 8.15, 1.35], "Ti84": [2.06, 1.36, 3.58], "Ti85": [0.91, 6.22, 8.1], "Ti86": [3.76, 9.9, 8.2], "Ti89": [2.29, 10.65, 0.59], "Ti90": [1.41, 9.36, 3.33], "Ti93": [5.16, 2.19, 4.85], "Ti94": [-0.1, 8.66, 9.95], "Ti95": [6.34, 4.87, 6.57], "Ti98": [4.14, 4.95, 1.12], "Ti99": [9.63, 0.04, 1.22], "Ti104": [6.81, 3.36, 2.04], "Ti105": [1.73, 5.64, 3.67], "Ti106": [7.12, 8.92, 0.94], "Ti107": [10.28, 2.6, 9.66], "S108": [8.66, 5.35, 9.59]}}, {"charge": "−1", "unpaired_electrons": 1, "carriers": "some trapped elsewhere in the film", "lowest_of_the_charges_tried_at_fermi_levels": "above 3.63 eV", "formation_energy_in_r2scan_ev": 9.58, "correction_included_in_hse06_ev": 0.1, "bonds_of_the_added_S": "O at 1.51, O at 1.54, O at 1.58 Å", "atoms_with_most_spin": [{"atom": "Ti73", "spin": 0.76, "from_the_added_atom_angstrom": 4.4, "bonds": "O at 1.91, O at 1.93, O at 2.01, O at 2.08, O at 2.14, O at 2.15 Å"}], "other_minima": [{"uncorrected_energy_over_this_in_hse06_ev": 0.74, "unpaired_electrons": 1, "carriers": "on or beside the defect"}], "unpaired_electrons_tried_in_either_method": [1], "starts": {"HSE06": 3, "r²SCAN": 27}, "largest_force_ev_per_angstrom": 0.027, "relaxed_positions_of_atoms_that_moved_over_0.15_angstrom": {"O3": [4.96, 5.52, 10.11], "O5": [6.4, 1.28, 1.46], "O6": [2.36, 3.49, 6.21], "O7": [2.51, 10.45, 4.39], "O8": [7.17, 5.52, 9.08], "O9": [0.65, 9.86, 0.02], "O10": [2.74, 9.19, 1.79], "O11": [5.33, 6.22, 7.29], "O12": [2.61, 11.32, 7.59], "O13": [1.28, 11.13, 2.29], "O14": [11.09, 5.45, 2.05], "O15": [5.03, 8.56, 5.93], "O16": [8.03, 5.16, 6.2], "O17": [10.34, 3.58, 11.12], "O18": [1.52, 1.41, -0.41], "O19": [10.48, 4.98, 7.05], "O20": [3.1, 6.63, 0.68], "O21": [10.59, 7.41, 6.65], "O24": [3.47, 6.44, 5.02], "O27": [1.09, 2.78, 2.98], "O28": [9.33, 6.44, 8.79], "O29": [2.64, 9.01, 6.88], "O30": [-0.1, 7.03, 0.52], "O31": [8.05, 10.36, 1.93], "O32": [8.36, 3.98, 2.53], "O34": [9.37, 1.52, 2.11], "O35": [2.56, 6.17, 7.42], "O36": [9.41, 1.18, 10.26], "O37": [1.34, 7.39, 3.37], "O38": [3.62, 0.9, 0.76], "O39": [1.09, 5.1, 9.51], "O40": [3.44, 10.2, 9.97], "O41": [3.26, 4.97, 2.94], "O43": [1.34, 1.39, 5.23], "O44": [0.46, 9.29, 5.03], "O46": [3.68, 2.07, 3.76], "O47": [2.47, 4.17, 0.66], "O49": [8.6, 9.16, 10.48], "O50": [0.48, 4.85, 4.74], "O51": [6.31, 6.41, 4.62], "O52": [5.46, 9.72, 1.6], "O53": [7.16, 3.42, 0.17], "O54": [4.71, 7.23, 2.71], "O55": [7.93, 7.69, 2.15], "O56": [1.31, 7.6, 9.33], "O59": [5.26, 4.16, 5.14], "O64": [6.5, 2.28, 3.54], "O68": [9.02, 3.97, 8.94], "O69": [8.3, 0.49, 4.32], "O70": [10.27, 9.26, 2.43], "Ti73": [10.01, 7.27, 2.41], "Ti74": [6.99, 0.3, 3.19], "Ti75": [1.43, 6.13, 10.92], "Ti76": [2.98, 2.8, 10.64], "Ti79": [4.73, 5.69, 3.98], "Ti80": [7.53, 7.55, 4.01], "Ti82": [3.72, 7.33, 6.7], "Ti83": [4.26, 8.15, 1.35], "Ti84": [2.05, 1.35, 3.55], "Ti85": [0.91, 6.21, 8.05], "Ti86": [3.76, 9.91, 8.18], "Ti89": [2.29, 10.65, 0.59], "Ti90": [1.38, 9.31, 3.3], "Ti92": [1.58, 10.58, 6.06], "Ti94": [-0.08, 8.64, 9.95], "Ti95": [6.3, 4.89, 6.53], "Ti98": [4.13, 4.95, 1.1], "Ti99": [9.64, 0.01, 1.21], "Ti104": [6.78, 3.34, 2.01], "Ti105": [1.63, 5.58, 3.56], "Ti106": [7.13, 8.91, 0.95], "Ti107": [10.28, 2.57, 9.62], "S108": [8.67, 5.34, 9.57]}}]}